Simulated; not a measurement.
{"property": "core-level binding energies and their shifts (XPS)", "surface": "fluorinated wurtzite ZnO(10-10), with 11.9 F per nm²", "species": "iPrOH (isopropanol), adsorbed whole. Its O is bonded to 1 Zn of the surface. It donates 1 hydrogen bond. Within the slab 1 Zn–O bond opened and 1 Zn–O bond formed.", "structure_from": "r²SCAN+rVV10 in our DFT code relaxed it, after a search with a learned potential. It's the lowest structure found in which the adsorbate stays whole, and its reactions, which may lead lower, weren't searched for. In that functional it lies at -1.23 eV from the clean slab and the free adsorbate.", "series": ["Core levels after adsorption of water and the alcohols, ROH, on fluorinated wurtzite ZnO(10-10), with 11.9 F per nm², changing the group R", "Core levels after adsorption of iPrOH on fluorinated crystalline oxides, changing the oxide", "Core levels after adsorption of iPrOH on wurtzite ZnO(10-10), changing how the surface is ended"], "slab": "The slab was cut from the bulk crystal, with 4 bilayers, of which the lowest 2 are held. Some of the top layer's O were each exchanged for two F, at places that were sought with the learned potential PET-MAD and ranked in r²SCAN+rVV10. That layer is an oxyfluoride, with about a quarter of the F below the surface. Its back has the same ending, which is held too. Here its cell has 32 F, 64 Zn, 49 O, 3 C and 8 H in all, on 1.34 nm², which makes 0.75 of the added species per nm². The clean face is metastable, as a rearranged form of a slab of 144 atoms lies about 1.6 eV lower in r²SCAN+rVV10.", "definition": "A binding energy is the energy that takes one electron out of that atom's core shell, with the other electrons relaxed and the nuclei held, as in the main line of an X-ray photoelectron spectrum (XPS). It counts from the clean face's vacuum level, with the substrate's own lines held where they are on the clean face, as spectra are aligned in practice. A measured spectrum counts from the sample's Fermi level, and so lies several eV lower, so it's the distances between the lines here, the substrate's included, that compare with one. A shift is this line less the other, so that a positive one is a higher binding energy. Its initial-state part is the change in the depth of the shell's Kohn–Sham level without a hole, and its final-state part is the rest, which is negative where the hole is better screened. Satellites, multiplets and vibrations are left out.", "method": "Plane-wave PAW DFT in VASP 6.6.1, in r²SCAN, HSE06 and PBEsol, all on that one structure, with a cutoff of 450 eV, real-space projectors, Gaussian smearing of 0.05 eV, the Γ point, and the Coulomb kernel cut off across the vacuum. The PAW files are F, Zn, O, C and H. Each energy is the difference of two self-consistent total energies, with and without the hole (ΔSCF). The hole is spherical and has no spin, and the rest of the core is frozen. The runs have no spin. The electron leaves the slab. Our own classical correction turns the thin slab, with a hole in every cell, into a thick solid with one hole. It treats the hole as a charge in a layered dielectric (after Komsa and Pasquarello, Phys. Rev. Lett. 110, 095505, 2013), whose permittivity is the slab's own answer to a field in r²SCAN. With a hole the bands' fillings are held, with few or no empty bands, so VASP's warnings of too few bands and of their order are expected. The energy is minimised until a step gains under 3 meV, or for at most 16 steps (twice, if those still gain over 30), in PBEsol from the ground state's orbitals, and then in each other functional from the last one's. That aims at the state which grows out of the ground state, though where the hole pulls an empty level down, electrons can drift into it. Charges are Bader's, from critic2, and count the hole's own. They're only a rough guide to a shift, since a hole makes its atom's basin swell, and the border between two atoms of one element moves easily. So a species' gain of Bader electrons overstates what the hole draws from the slab, most of all where its atom is bonded to the surface. A bond here is a distance within about 0.4 Å of the sum of two covalent radii.", "scale": "The calculation gives only differences, so each functional is made to match one measured line of each element, which no shift depends on: O 1s at 539.9 eV in H2O gas (as given by Ozaki et al., 2016); C 1s at 290.84 eV in CH4 gas (as given by Wang and Chong, 2025); Zn 2p3/2 at 1021.8 eV from the Fermi level in zinc (as given by the X-Ray Data Booklet), with HSE06 made to match r²SCAN on ZnMe2 gas instead. ", "known_errors": "Our lab check was on OH, water and small molecules on oxides, half of them on TiO₂. r²SCAN missed 14 measured shifts between two lines of one element in one sample by 0.30 eV on average, or 11% of their mean size (HSE06 by 0.31 eV and PBEsol by 0.29 eV), and by 1.1 at most, and had the right sign in 14 of the 14 of 0.2 eV or more. It missed 4 distances between lines of unlike elements by 0.34 eV on average, or 0.16% (HSE06 by 0.26 eV and PBEsol by 0.53 eV), and by 0.5 at most. That met our own marks. It had no case like this one, with such a species on this sort of substrate, so these values' errors may be larger. The scale of Zn is set in a metallic crystal, and carries over to other materials less well. On such scales r²SCAN's binding energies of gases were off from measurements by -0.1 to +0.1 eV for Sn, -1.2 to -0.3 eV for Ti, -1.1 to -0.3 eV for Cr, +0.3 to +0.4 eV for Fe and +0.2 to +0.9 eV for Co (at most 0.3%), and no other element was tested. A distance between such a line and another element's has that error too, and shifts between like compounds should be surer. On the molecules by which we chose the PAW files, r²SCAN's shifts differed on average from those of all-electron PySCF, whose whole core relaxes, by 0.03 eV for O (2%; 8 molecules; 0.05 eV in the final-state part alone), 0.05 eV for C (1%; 10 molecules; 0.03 eV in the final-state part alone) and 0.14 eV for Zn (6%; 3 molecules; 0.29 eV in the final-state part alone). In tests on a few insulators and semiconductors, a line moved by 0.03 eV on average and 0.16 at most with the holes twice as far apart, at the same coverage (21 holes, in PBEsol); by 0.03 eV on average and 0.10 at most with a thicker slab (9 holes, in PBEsol); by 0.01 eV on average and 0.08 at most with a finer k-mesh (15 holes, in PBEsol); by 0.03 eV on average and 0.13 at most with a cutoff of 600 eV and exact projectors (9 holes, in r²SCAN). Between our thin slabs of one compound, the distance of the substrate's own lines from each other varies by up to about 0.4 eV (0.7 in SrTiO₃). No shift of a surface species from a free molecule was checked against measurements, and such a one also has the error of the face's vacuum level. The lines are for this coverage, and include the field of the species in the other cells. In three PBEsol tests outside metals, a quarter of the coverage moved a line by 0.14 to 0.37 eV, or 14 to 27% of the species' change to the vacuum level. A line also depends on its structure: bonds 0.02 Å shorter moved one molecule's Hf 4f by 0.22 eV.", "substrate": {"about": "Its own lines are of a hole on one atom near the clean slab's middle, which is only 6 Å under its outermost atoms, moved by their initial-state shifts to the mean of that element's atoms there.", "binding_energy_eV": {"Zn 2p3/2": {"r²SCAN": 1027.9, "HSE06": 1028.14, "PBEsol": 1027.7}, "O 1s": {"r²SCAN": 537.17, "HSE06": 537.24, "PBEsol": 537.19}}, "standard_deviation_of_those_atoms'_levels_in_r²SCAN_eV": {"Zn": 0.08, "O": 0.09}, "electronic_permittivity_in_the_slab's_middle_in_r²SCAN": 4.3, "change_of_the_vacuum_level_from_the_clean_face's_in_r²SCAN_eV": -1.15}, "lines": [{"line": "O 1s", "atom": "O1", "which_is": "O in iPrOH, bonded to H and C, and to Zn of the surface", "atoms_like_it_with_itself": 1, "bond_lengths_ang": {"H": [0.98], "C": [1.47], "surface Zn": [1.98]}, "hydrogen_bonds": ["donated to F, 1.71 Å from the H"], "height_over_the_clean_face's_outermost_heavy_atom_ang": 1.1, "binding_energy_eV": {"r²SCAN": 539.74, "HSE06": 539.85, "PBEsol": 539.64}, "shifts": [{"from": "the substrate's own line", "eV": {"r²SCAN": 2.56, "HSE06": 2.6, "PBEsol": 2.45}, "initial-state_part_in_r²SCAN_eV": 0.8, "final-state_part_in_r²SCAN_eV": 1.76}, {"from": "free iPrOH's O bonded to H and C", "eV": {"r²SCAN": 1.24, "HSE06": 1.35, "PBEsol": 1.08}, "initial-state_part_in_r²SCAN_eV": 2.86, "final-state_part_in_r²SCAN_eV": -1.62}], "in_r²SCAN": {"bader_charge_without_and_with_the_hole_e": [-1.21, -0.75], "species'_gain_of_bader_electrons_with_the_hole": 0.18, "correction_for_the_hole's_images_already_included_eV": 3.0}}, {"line": "C 1s", "atom": "C2", "which_is": "C in iPrOH, bonded to H, O and 2 C", "atoms_like_it_with_itself": 1, "bond_lengths_ang": {"H": [1.09], "O": [1.47], "C": [1.51, 1.51]}, "height_over_the_clean_face's_outermost_heavy_atom_ang": 2.3, "binding_energy_eV": {"r²SCAN": 293.24, "HSE06": 293.43, "PBEsol": 293.12}, "shifts": [{"from": "free iPrOH's C bonded to H, O and 2 C", "eV": {"r²SCAN": 0.99, "HSE06": 1.12, "PBEsol": 0.82}, "initial-state_part_in_r²SCAN_eV": 1.98, "final-state_part_in_r²SCAN_eV": -0.99}], "in_r²SCAN": {"bader_charge_without_and_with_the_hole_e": [0.48, -0.58], "species'_gain_of_bader_electrons_with_the_hole": 0.12, "correction_for_the_hole's_images_already_included_eV": 3.13}}, {"line": "C 1s", "atom": "C3", "which_is": "C in iPrOH, bonded to 3 H and C", "atoms_like_it_with_itself": 2, "bond_lengths_ang": {"H": [1.09, 1.09, 1.09], "C": [1.51]}, "height_over_the_clean_face's_outermost_heavy_atom_ang": 1.9, "binding_energy_eV": {"r²SCAN": 291.07, "HSE06": 291.19, "PBEsol": 290.94}, "shifts": [{"from": "free iPrOH's C bonded to 3 H and C (the one at 290.73 eV in r²SCAN, 1.52 Å from its heavy neighbour)", "eV": {"HSE06": 0.45, "PBEsol": 0.18}, "initial-state_part_in_r²SCAN_eV": 1.36, "final-state_part_in_r²SCAN_eV": -1.02}], "in_r²SCAN": {"bader_charge_without_and_with_the_hole_e": [0.04, -1.12], "species'_gain_of_bader_electrons_with_the_hole": 0.08, "range_of_the_like_atoms'_initial-state_shifts_from_this_one_eV": [0.0, 0.27], "correction_for_the_hole's_images_already_included_eV": 3.1}}, {"line": "Zn 2p3/2", "atom": "Zn4", "which_is": "surface Zn bonded to 2 F and O, and to O of the species", "atoms_like_it_with_itself": 1, "bond_lengths_ang": {"F": [1.9, 1.96], "O": [1.94], "species O": [1.98]}, "height_over_the_clean_face's_outermost_heavy_atom_ang": -0.2, "binding_energy_eV": {"r²SCAN": 1028.72, "HSE06": 1029.0, "PBEsol": 1028.48}, "shifts": [{"from": "the substrate's own line", "eV": {"r²SCAN": 0.82, "HSE06": 0.86, "PBEsol": 0.78}, "initial-state_part_in_r²SCAN_eV": -0.09, "final-state_part_in_r²SCAN_eV": 0.91}], "in_r²SCAN": {"bader_charge_without_and_with_the_hole_e": [1.42, 2.02], "correction_for_the_hole's_images_already_included_eV": 2.78}}, {"line": "O 1s", "atom": "O5", "which_is": "surface O bonded to 3 Zn", "atoms_like_it_with_itself": 1, "bond_lengths_ang": {"Zn": [1.88, 1.89, 1.91]}, "height_over_the_clean_face's_outermost_heavy_atom_ang": -2.7, "binding_energy_eV": {"r²SCAN": 536.57, "HSE06": 536.6, "PBEsol": 536.62}, "shifts": [{"from": "the substrate's own line", "eV": {"r²SCAN": -0.6, "HSE06": -0.65, "PBEsol": -0.57}, "initial-state_part_in_r²SCAN_eV": -0.84, "final-state_part_in_r²SCAN_eV": 0.24}], "in_r²SCAN": {"bader_charge_without_and_with_the_hole_e": [-1.24, -0.77], "correction_for_the_hole's_images_already_included_eV": 2.48}}, {"line": "O 1s", "atom": "O6", "which_is": "surface O bonded to 4 Zn", "atoms_like_it_with_itself": 1, "bond_lengths_ang": {"Zn": [1.87, 1.92, 1.94, 2.24]}, "height_over_the_clean_face's_outermost_heavy_atom_ang": -1.6, "binding_energy_eV": {"r²SCAN": 537.28, "HSE06": 537.34, "PBEsol": 537.32}, "shifts": [{"from": "the substrate's own line", "eV": {"r²SCAN": 0.11, "HSE06": 0.1, "PBEsol": 0.13}, "initial-state_part_in_r²SCAN_eV": -0.14, "final-state_part_in_r²SCAN_eV": 0.25}], "in_r²SCAN": {"bader_charge_without_and_with_the_hole_e": [-1.24, -0.78], "correction_for_the_hole's_images_already_included_eV": 2.58}}, {"line": "Zn 2p3/2", "atom": "Zn7", "which_is": "surface Zn bonded to 3 O and 2 F", "atoms_like_it_with_itself": 1, "bond_lengths_ang": {"O": [1.94, 2.14, 2.24], "F": [1.97, 2.12]}, "height_over_the_clean_face's_outermost_heavy_atom_ang": -1.4, "binding_energy_eV": {"r²SCAN": 1028.07, "HSE06": 1028.29, "PBEsol": 1027.81}, "shifts": [{"from": "the substrate's own line", "eV": {"r²SCAN": 0.17, "HSE06": 0.16, "PBEsol": 0.12}, "initial-state_part_in_r²SCAN_eV": -0.52, "final-state_part_in_r²SCAN_eV": 0.69}], "in_r²SCAN": {"bader_charge_without_and_with_the_hole_e": [1.4, 1.99], "correction_for_the_hole's_images_already_included_eV": 2.59}}], "agreement_of_the_functionals": {"shifts_whose_sign_they_agree_on": 7, "shifts_whose_sign_they_disagree_on": 0, "other_shifts_within_0.1_eV_of_zero_in_one_or_more": 1, "their_mean_span": "0.15 eV, or 18% of the shifts' mean size"}, "clean_face's_top_atoms'_binding_energies_in_r²SCAN_eV": ["Zn bonded to 2 O and 2 F, 1.2 Å deep: 1028.17", "O bonded to 3 Zn, 1.8 Å deep: 536.53", "Zn bonded to 3 F and O, 1.4 Å deep: 1028.73", "Zn bonded to 3 O and F, 2.6 Å deep: 1027.94", "O bonded to 4 Zn, 2.6 Å deep: 536.99"], "structure": {"about": "In Å, with z along the outward normal. The atoms with lines are numbered, and the rest of the species and the slab's nearest atoms follow.", "cell_ang": [[12.903, 0.0, 0.0], [0.0, 10.392, 0.0], [0.0, 0.0, 27.0]], "atoms": ["O1 0.00 0.00 0.00", "C2 -0.85 -0.33 1.14", "C3 -2.31 -0.30 0.73", "Zn4 0.72 -1.27 -1.33", "O5 2.91 6.88 -3.79", "O6 0.88 0.03 -2.77", "Zn7 1.13 2.23 -2.48", "C -0.39 -1.67 1.65", "H -0.59 -2.45 0.91", "H 0.68 -1.66 1.88", "H -0.93 -1.94 2.56", "H -0.65 0.44 1.89", "H -2.59 0.68 0.32", "H -2.53 -1.07 0.00", "H -2.94 -0.47 1.61", "H -0.34 0.80 -0.46", "F -0.76 2.04 -1.55", "Zn -0.60 -0.14 -3.90", "Zn 3.87 7.65 -2.37", "Zn 2.38 5.07 -3.69", "F 2.40 -2.15 -1.19", "Zn 2.59 7.61 -5.52", "Zn 2.47 -0.04 -3.85", "O 0.94 4.09 -3.01", "F -0.80 -2.47 -1.59", "F 2.63 2.17 -1.20", "O 2.77 1.86 -3.81", "F -3.91 -2.79 -1.19", "F -3.81 2.40 -1.12", "F -1.03 1.84 -4.10", "F 4.20 4.31 -2.99", "Zn 4.11 2.32 -2.46", "Zn -2.46 -2.74 -2.51", "O 2.52 4.48 -5.64", "F 4.15 -0.79 -3.05", "F -2.30 -0.72 -3.08", "O 4.14 7.07 -6.66", "F 6.05 6.92 -4.08", "Zn -2.43 2.36 -2.48", "O 2.51 -0.80 -5.62"]}, "run_times": ["the ground state of a slab in VASP, in PBEsol and then r²SCAN and then HSE06, with its answer to a field (156 atoms): 3,644 s on 16 vCPUs (Intel Xeon).", "a core hole of a slab in VASP, in PBEsol and then r²SCAN and then HSE06, 7 runs (156 atoms): 2,665 to 4,624 s each on 16 vCPUs (AMD EPYC)."]}